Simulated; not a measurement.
{"formula": "Cs2Ni2PaS4", "space_group": "C2/m", "property": "Bader charges", "method": {"name": "r²SCAN, with Bader's analysis of the density", "program": "our DFT code", "known_error": "In our tests on over 100 crystals, our DFT code's and VASP's mean charges of an element differed by 0.01 e in the median, and by about 0.3 e at most, in perchlorates, where our DFT code's match a calculation with all the electrons."}, "notes": ["Sites are numbered by element in the order of the structure's list, and are given only where an element's atoms differ by 0.05 e or more.", "A Bader charge is not an oxidation state: in a salt it's usually smaller, and in an alloy it also counts how the atoms share the space.", "Our own script averages the atoms' charges, and gives any maximum of the density on a bond between two like atoms of a non-metal or metalloid to those atoms.", "The values leave out spin–orbit coupling.", "The remaining notes are on the crystal's structure and ground state.", "Few compounds of Pa have been made, so a missing competing phase is likelier than usual.", "r²SCAN's large moments can open a gap in a chalcogenide or pnictide of Fe, Co or Ni that is really a metal, as FeSe is, though a real gap may also be over twice as wide.", "r²SCAN can choose the wrong magnetic order, or give one to a crystal that really has none."], "caution": "The crystal's structure or ground state is in some doubt; see the notes after the results.", "structure": {"cell": {"a": 14.068, "b": 3.905, "c": 8.236, "beta": 107.95}, "sites": [["Cs", "4i", 0.1426, 0, 0.5638], ["Ni", "4i", 0.3203, 0, 0.0135], ["Pa", "2a", 0, 0, 0], ["S", "4i", 0.1964, 0, 0.1413], ["S", "4i", 0.4758, 0, 0.2144]], "relaxed_in": "r²SCAN", "starting_structure": "a calculated one from the Alexandria database"}, "values": {"mean_charges_e": {"Cs": 0.77, "Ni": 0.37, "Pa": 2.17, "S": -1.11}, "charges_of_unlike_sites_e": {"S1": -1.05, "S2": -1.18}, "mean_basin_volumes_Å3": {"Cs": 33.7, "Ni": 12.8, "Pa": 18.9, "S": 25.8}}, "ground_state": {"method": "r²SCAN", "program": "our DFT code", "energy_above_hull_meV_per_atom": 22, "magnetic_order": "antiferromagnetic"}, "notes_on_the_results": {"notes": ["The remaining notes are on the crystal's structure and ground state.", "In its magnetic order, a distortion shifts atoms by up to 0.02 Å, which is averaged out in the structure that is given."]}, "run_times": {"this_property": ["Our DFT code, r²SCAN single point with Bader charges (18 atoms, 240 k-points, spin-polarised): 3.4 min on 16 vCPUs (Intel Xeon)."]}}